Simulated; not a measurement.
{"formula": "InGaO3", "space_group": "P6_3/mmc", "property": "phonon-limited carrier mobility", "of": {"carriers": "electrons"}, "method": {"name": "Iterated Boltzmann equation with all phonons and electron–phonon matrix elements in PBEsol at the structure given, dipoles and quadrupoles included, on bands that our own script fitted to HSE06's, without spin–orbit coupling", "program": "ABINIT 10.8.3, and our DFT code for HSE06's bands", "known_error": "It leaves out defects, dopants, polarons and two-phonon scattering, and in our tests ten mobilities of crystals without oxygen came out 0.7 to 3.2 times those measured, and those of KTaO₃'s and anatase's electrons, which lie in bands of d states, five and eight times."}, "notes": ["Values without an axis are means over directions.", "The acoustic phonons' share is that of the resistivity's mean over directions, on the coarser mesh of wavevectors.", "The remaining notes are on the crystal's structure and ground state.", "The gap of an oxide of Zn, Cd, In or tetravalent Sn in r²SCAN is often half the real one."], "structure": {"cell": {"a": 3.321, "c": 12.046}, "sites": [["In", "2a", 0, 0, 0], ["Ga", "2c", "1/3", "2/3", 0.25], ["O", "2b", 0, 0, 0.25], ["O", "4f", "1/3", "2/3", 0.0875]], "relaxed_in": "r²SCAN", "starting_structure": "a measured one from the Crystallography Open Database"}, "values": {"drift_mobility_300K_cm2_per_V_s": 360, "drift_mobility_by_axis_300K_cm2_per_V_s": {"a": 380, "c": 300}, "weighted_mobility_300K_cm2_per_V_s": 42, "diffusion_coefficient_300K_cm2_per_s": 9.3, "momentum_relaxation_time_300K_fs": 50, "acoustic_branches_share_of_resistance_to_nearest_5_percent": 0, "conductivity_mass_300K_in_electron_masses": 0.25, "density_of_states_mass_of_all_valleys_300K_in_electron_masses": 0.24, "effective_density_of_states_300K_1e19_per_cm3": 0.29, "modelled_seebeck_coefficient_at_1e18_per_cm3_300K_microvolt_per_K": -260, "modelled_highest_power_factor_300K_microwatt_per_cm_K2": 4.4, "electronic_permittivity": 4.0, "static_permittivity": 12.3, "highest_phonon_energy_meV": 82}, "ground_state": {"method": "r²SCAN", "program": "our DFT code", "energy_above_hull_meV_per_atom": 0, "magnetic_order": "none"}, "notes_on_the_results": {"notes": ["The electrons lie in one valley at Γ.", "The permittivities are PBEsol's, with its gap widened by 1.73 eV, as much as HSE06 widens it between PBEsol's edges. 1/ε∞ − 1/ε₀, together with the polar phonons' energy, sets how strongly those of long wavelength scatter. At shorter wavelengths the scattering keeps more of PBEsol's own screening.", "The Seebeck coefficient and the power factor are from a model with these carriers alone, in which the conductivity is a power of the energy, fitted to the Boltzmann equation's solution. The power factor is the highest within the doping that the model covers, at about 3 × 10¹⁸ per cm³. The model leaves out scattering by dopants, screening by their carriers, and phonon drag. In our tests on 19 samples of seven crystals, within the doping that it covers, it gave 0.3 to 1.4 times the measured Seebeck coefficients, and typically 0.8 times. It gave 1.2 to 6 times four measured power factors. Whether a crystal with so wide a gap can be doped that far isn't calculated.", "With PBEsol's own bands (conductivity mass 0.2 mₑ) and electronic permittivity (4.6), the mobility would be about 1.5 times as high. With a third as many wavevectors for the carriers, the mobility is 5% higher. That is for the mean. The coarser mesh gives 400 in the basal plane and 320 along c."]}, "run_times": {"this_property": ["ABINIT, PBEsol search for band valleys with its ground state (10 atoms): 7.2 min on 32 vCPUs (AMD EPYC).", "ABINIT, PBEsol DFPT electron–phonon coupling with its ground state and iterative Boltzmann mobilities (10 atoms, 50-point q-mesh, k-meshes up to 112×112×26 near the band edge): 2.2 h on 60 vCPUs (AMD EPYC)."]}}